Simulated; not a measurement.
{"title": "Selective deposition: the packing of a layer of Hacac [acetylacetone (enol)] on Si(100)-(2×1), with one H on each dimer atom", "series": [{"series": "Selective deposition: a layer of Hacac [acetylacetone (enol)] on each surface", "what_changes": "the surface"}, {"series": "Selective deposition: a layer of each inhibitor on Si(100)-(2×1), with one H on each dimer atom", "what_changes": "the inhibitor"}], "layer": "a layer of C₅H₇O₂ from Hacac, held by O–Si bonds, in place of some of the face's H", "equation": "Hacac + H* → C₅H₇O₂* + H₂", "notation": "A star marks what is bound to the surface.", "method": {"slab": "The slab was cut from the bulk crystal, with 7 atomic layers and an H-capped back. The lowest 2 layers and their H are held. For this record DFT relaxed all but the 32 held atoms of the slab's 80 (Si₅₆H₂₄), in a periodic cell of 10.87 by 10.87 Å at 90° (1.18 nm²) that is 30 Å high.", "dft": "Plane-wave PAW DFT, with a cutoff of 540 eV (around which the plane waves fade out), a 2×2 mesh of k-points shifted from Γ by 0.5 and 0.5 of a step, Gaussian smearing of 0.01 eV and a dipole correction. Each gas is one molecule in a box, at the same cutoff. Structures were converged on r²SCAN+rVV10's own forces, nearly always to 0.04 eV/Å, and to 0.1 unless a doubt says otherwise, by our optimiser, in which a learned potential only chooses the next point. Each energy is then a single point with a search for lower electronic states, magnetic ones included. The values in HSE06-D3(BJ), optB88-vdW, rev-vdW-DF2 and ωB97M-V are such single points on r²SCAN+rVV10's structures, and not those methods' own minima or saddles.", "form": "Its form is the product of a first reaction on the clean face: coupling of its O–H with the face's Si–H, which frees H₂.", "search": "Molecules were added one at a time, from 405 starts in all, which the potential PET-MAD (PET-MAD-S 1.6, learned from r²SCAN without spin), with D3(BJ) added, relaxed and ranked. In that search each took the lowest site that was left, and the earlier ones kept theirs, though DFT may have preferred other sites at each coverage. The best were also annealed from 450 K with a second learned potential. At each listed coverage DFT took a few steps from the best few of each search, and relaxed the lowest. A lower packing may exist."}, "known_errors": ["This method's transition states missed our check against measurements: r²SCAN+rVV10 put 18 of 19, mostly of small molecules on silicon and metals, lower against the gas than experiments do, and was off by 0.38 eV on average (76% of their mean size, or 3.7 decades in a rate at 250 °C), and rev-vdW-DF2 by 0.30 eV (59%). A second check judged r²SCAN+rVV10's mean errors by pass marks that we fixed beforehand. Its measurements are mostly of small molecules, and its desorptions mostly of weakly bound ones, near 200 K. The 55 free-energy barriers to desorption from metals were 22% off, mostly too high, which passes, but is no better than guessing one value for all (rev-vdW-DF2 was 30% off, mostly too low, and misses). Without Au and Ag r²SCAN+rVV10's error is 32%, which would miss. The 31 on bare oxides and graphite were 18% off, which passes (rev-vdW-DF2 was 29% off, and misses). The 20 prefactors of desorption were 1.5 decades off, mostly too high, which only just passes, but is no better than guessing one value for all. The 16 free-energy barriers to a first reaction on metals were 26% off, mostly too low, which misses (rev-vdW-DF2 was 26% off, mostly too low, and misses). The 14 free-energy barriers to a layer's decomposition on metals were 51% off, mostly too high, which misses, and is no better than guessing one value for all (rev-vdW-DF2 was 50% off, and misses). The worst was four times too high, in a perfect layer that left its fragments no free site, and 3 more layers gave no value. The 10 chances that a precursor reacts at a collision were 4.2 decades off, too high in 8, which misses, and is no better than guessing one value for all (rev-vdW-DF2 was 4.0 decades off, too high in 8, and misses). About half of those references are our estimates from the dose that saturates a face, whereas the calculation is for its best site. The 12 chances that H₂ or CH₄ reacts at a collision with a metal were 1.6 decades off, too high in 12, which passes (rev-vdW-DF2 was 1.0 decades off, too high in 10, and passes). The 43 full layers' densities were 27% off, which misses. On metals the outcome was right for 42 of 43 molecules that react on heating, and 18 of 27 that leave whole, which misses. Another 5 of its slowest cases hadn't ended. No rate was checked for a precursor of Mo, Ru or Hf, on a native oxide, or for any precursor on a layer.", "Of 30 random early layers that were searched again, twice as hard and from another seed, 28 (nine on conductors) were compared in r²SCAN+rVV10, as the other two had since been given another form. The full layer's count changed in 10 (36%), by one molecule in seven and by two in three, so its density is rough. At the same coverage the mean energy of adding moved by 0.05 eV on average (4% of its mean size), either way. The first molecule's moved by over 0.1 eV in five, and by 0.69 eV (32%) at most.", "This is the flat monohydride, whereas a wafer that was last cleaned in HF is rougher and richer in H.", "Every molecule takes one form, that of the first on the clean face, and counts only if it lies about as close to the face as that. Later reactions, such as further bonds to the face or cross-links, are left out, as are the barriers to adding each molecule. The cell holds a whole number of molecules, so the density comes in steps of 0.85 per nm². A real layer has disorder and gaps that so small a cell can't show.", "Energies are electronic ones, extrapolated to no smearing, with no zero-point, thermal or entropy terms and no spin–orbit coupling. They hold for this slab and coverage, and the slab's size wasn't varied for this case.", "These are calculated steps on ideal slabs, and no forecast of whether or where a film grows, even where the methods agree. A rule that we built on such steps called 22 of 50 published cases of selective deposition rightly (44%), where always saying “no selectivity” gets 25.", "Our H-terminated Si(100) is taken to keep all its H, but a dimer's loss of H₂ costs only 2.2 eV on average in r²SCAN+rVV10. So a hot face has some bare dimers, whose reactions are left out, and can outweigh those that are given."], "coverages": {"about": "An energy of adding is the equation's, for each molecule that was added since the row before, and is negative where that is favourable. Heights are those of each molecule's top atom above the clean face's four highest heavy atoms. The hidden share and the widest opening (a circle's diameter) are of the molecules' van der Waals spheres, seen from straight above. The spacing is the mean distance to the nearest molecule's foot. Charges are Bader's, for each molecule's largest fragment. All but the energies are r²SCAN+rVV10's.", "in_order": [{"molecules": 0, "per_nm2": 0.0, "dipole_e_Å": 0.04, "levels_from_the_vacuum_eV": {"highest_filled": -5.24, "lowest_empty": -3.56}}, {"molecules": 1, "per_nm2": 0.8, "energy_of_adding_eV": {"r²SCAN+rVV10": -0.38, "rev-vdW-DF2": -0.41, "optB88-vdW": -0.58, "HSE06-D3(BJ)": -0.29, "ωB97M-V": -0.39}, "bonds_to_the_face": {"O–Si": {"for_each_molecule": 2.0, "mean_Å": 1.84}}, "heights_Å": [4.8], "spacing_Å": 10.9, "hidden_share": 0.26, "widest_opening_Å": 7.5, "charge_e": -0.96, "dipole_e_Å": 0.77, "levels_from_the_vacuum_eV": {"highest_filled": -4.08, "lowest_empty": -2.48}}, {"molecules": 2, "per_nm2": 1.7, "bonds_to_the_face": {"O–Si": {"for_each_molecule": 2.0, "mean_Å": 1.86}}, "heights_Å": [4.8, 4.8], "spacing_Å": 3.9, "hidden_share": 0.52, "widest_opening_Å": 5.0, "charge_e": -0.99, "dipole_e_Å": 1.2, "levels_from_the_vacuum_eV": {"highest_filled": -3.39, "lowest_empty": -2.08}}, {"molecules": 3, "per_nm2": 2.5, "bonds_to_the_face": {"O–Si": {"for_each_molecule": 1.3, "mean_Å": 1.78}}, "heights_Å": [4.6, 4.8, 4.9], "spacing_Å": 4.4, "hidden_share": 0.75, "widest_opening_Å": 2.5, "charge_e": -0.92, "dipole_e_Å": 1.31, "levels_from_the_vacuum_eV": {"highest_filled": -3.24, "lowest_empty": -1.91}}, {"molecules": 4, "per_nm2": 3.4, "is": "the full layer", "bonds_to_the_face": {"O–Si": {"for_each_molecule": 1.2, "mean_Å": 1.76}}, "heights_Å": [4.8, 4.8, 6.1, 6.2], "spacing_Å": 4.0, "hidden_share": 0.88, "widest_opening_Å": 1.8, "charge_e": -0.91, "dipole_e_Å": 0.96, "levels_from_the_vacuum_eV": {"highest_filled": -3.76, "lowest_empty": -2.22}}, {"molecules": 5, "per_nm2": 4.2, "is": "one more than the full layer", "bonds_to_the_face": {"O–Si": {"for_each_molecule": 1.0, "mean_Å": 1.7}}, "heights_Å": [4.7, 4.8, 6.2, 6.3, 6.4], "spacing_Å": 3.8, "hidden_share": 0.97, "widest_opening_Å": 0.7, "charge_e": -0.88, "dipole_e_Å": 0.65, "levels_from_the_vacuum_eV": {"highest_filled": -4.21, "lowest_empty": -2.65}}]}, "full_layer": {"criterion": "By our own criterion the layer is full once further molecules would each gain over 0.5 eV less than the first, on average. That is the least limit that we use.", "molecules": 4, "per_nm2": 3.4, "count_by_each_method_among_the_listed_coverages": {"r²SCAN+rVV10": 4, "rev-vdW-DF2": 4, "optB88-vdW": 4, "HSE06-D3(BJ)": 4, "ωB97M-V": 4}}, "values": [{"quantity": "the energy of adding the first molecule", "eV": {"r²SCAN+rVV10": -0.38, "rev-vdW-DF2": -0.41, "optB88-vdW": -0.58, "HSE06-D3(BJ)": -0.29, "ωB97M-V": -0.39}, "agreement": "The slab's 5 methods with dispersion agree on the sign, and span 0.29 eV, or 76% of r²SCAN+rVV10's value."}, {"quantity": "the mean energy of adding a molecule, up to the full layer", "eV": {"r²SCAN+rVV10": -0.32, "rev-vdW-DF2": -0.31, "optB88-vdW": -0.55, "HSE06-D3(BJ)": -0.25, "ωB97M-V": -0.44}, "agreement": "The slab's 5 methods with dispersion agree on the sign, and span 0.30 eV, or 94% of r²SCAN+rVV10's value."}], "structure": {"about": "The full layer as r²SCAN+rVV10 relaxed it, in Å, without the hydrogens on carbon. The vacuum lies along +z.", "cell_in_the_plane": [[10.87, 0.0], [0.0, 10.87]], "molecules": ["C 5.25 5.32 18.70; C 5.41 4.14 17.81; O 5.45 4.40 16.55; C 5.51 2.83 18.29; C 5.72 1.78 17.41; C 6.00 0.40 17.90; O 5.72 1.93 16.12", "C -2.46 2.27 20.27; C -1.75 2.08 18.94; O -1.49 0.94 18.56; C -1.40 3.30 18.25; C -0.65 3.41 17.11; C -0.32 4.74 16.54; O -0.15 2.35 16.49", "C 2.17 3.18 18.88; C 2.45 2.10 17.88; O 2.75 2.39 16.70; C 2.40 0.75 18.35; C 2.72 -0.34 17.60; C 2.93 -1.69 18.16; O 2.92 -0.31 16.29", "C 11.90 6.06 20.43; C 11.76 6.64 19.03; O 12.63 6.45 18.19; C 10.54 7.38 18.82; C 10.07 8.04 17.71; C 8.72 8.67 17.78; O 10.76 8.15 16.58"], "atoms_of_the_face_that_they_are_bonded_to": "Si 2.30 0.53 14.95; Si 5.05 3.27 15.12; Si 10.34 8.70 15.00; Si 0.49 2.15 14.93"}, "notes_on_the_results": {"doubts": ["By r²SCAN+rVV10 this form wouldn't be taken up in 100 s at 100 Pa and then stay for a second, between 100 and 300 °C, so the layer may not form."]}, "run_times": ["search for a layer's packing with the learned potential PET-MAD and D3(BJ), 7 runs (94 to 178 atoms): 264 to 703 s each on 32 vCPUs (AMD EPYC).", "r²SCAN+rVV10 relaxation, with the learned potential PET-MAD choosing the steps, 6 runs (80 to 158 atoms): 21 to 144 s each on 16 vCPUs (AMD EPYC).", "r²SCAN+rVV10 single point, with a search for lower electronic states, 11 runs (80 to 158 atoms): 66 to 265 s each on 16 vCPUs (AMD EPYC, Intel Xeon).", "anneals by molecular dynamics, and relaxations with a learned potential, and not DFT, 6 runs (93 to 158 atoms): 124 to 155 s each on one shared H100.", "r²SCAN+rVV10 start of a relaxation, with the learned potential PET-MAD choosing the steps, 26 runs (93 to 158 atoms): 51 to 338 s each on 16 vCPUs (AMD EPYC, Intel Xeon).", "r²SCAN+rVV10 relaxation of a molecule in the DFT code, with the learned potential PET-MAD choosing the steps, 2 runs (2 to 15 atoms): 12 to 35 s each on 8 vCPUs (AMD EPYC).", "r²SCAN+rVV10 single point of a molecule in the DFT code, with a search for lower electronic states, 2 runs (2 to 15 atoms): 32 to 47 s each on 8 vCPUs (AMD EPYC, Intel Xeon).", "search for a layer's weakest molecule with the learned potential PET-MAD and D3(BJ) (136 atoms): 68 s on 16 vCPUs (Intel Xeon).", "rev-vdW-DF2 single point, with a search for lower electronic states, 7 runs (80 to 145 atoms): 40 to 83 s each on 16 vCPUs (AMD EPYC, Intel Xeon).", "optB88-vdW single point, with a search for lower electronic states, 7 runs (80 to 145 atoms): 39 to 169 s each on 16 vCPUs (AMD EPYC, Intel Xeon).", "HSE06-D3(BJ) single point, with a search for lower electronic states, 7 runs (80 to 145 atoms): 16 to 24 s each on one H100.", "ωB97M-V single point, with a search for lower electronic states, 7 runs (80 to 145 atoms): 45 to 56 s each on one H100.", "rev-vdW-DF2 single point of a molecule in the DFT code, with a search for lower electronic states, 2 runs (2 to 15 atoms): 10 to 20 s each on 8 vCPUs (AMD EPYC).", "optB88-vdW single point of a molecule in the DFT code, with a search for lower electronic states, 2 runs (2 to 15 atoms): 10 to 18 s each on 8 vCPUs (AMD EPYC).", "HSE06-D3(BJ) single point of a molecule in the DFT code, with a search for lower electronic states, 2 runs (2 to 15 atoms): 10 to 26 s each on 8 vCPUs (AMD EPYC).", "ωB97M-V single point of a molecule in the DFT code, with a search for lower electronic states, 2 runs (2 to 15 atoms): 26 to 61 s each on 8 vCPUs (AMD EPYC)."]}